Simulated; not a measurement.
{"formula": "Ni2FeGa", "space_group": "I4/mmm", "property": "relaxed structure and formation energy", "method": {"name": "r²SCAN", "program": "dft", "known_error": "On magnetic metals in our tests, it missed measured formation enthalpies by 0.08 eV per atom and volumes by 2% on average. Its competing phases and elements may have used any of our builds. Put on one zero, their energies agreed within 0.13 meV per atom in nine of ten, but about one magnetic run in fifty ended in another state."}, "notes": ["A learned potential took the relaxation's first steps, and DFT finished it. No distortion of lower symmetry was looked for, except any that an order of spins or orbitals brings, so the crystal may be unstable against one.", "The hull is built from a list of measured and predicted phases of these elements, in the same method. Most of those were relaxed by a learned potential and then loosely by DFT, which in a few left the potential's cell as it was.", "In our tests the cohesive energies of 22 transition metals missed by 0.4 eV per atom on average, and a compound carries its elements' errors in proportion.", "The states at the Fermi level are averaged over about 0.1 eV.", "r²SCAN puts the magnetic metals Cr, Fe and Co too low in energy beside many of their compounds, so one that has been made can seem unstable, most of all where that element is among its competing phases. In our tests, the formation energies of CoSb, Co₂P, Zr₂Co, HfCo₂, FeGe, FeSi and Cr₃Si lay about 0.1 to 0.2 eV per atom above measured ones, but those of Pt's alloys with Cr or Fe (CrPt₃, FePt, FePt₃ and Fe₃Pt) lay about as far below.", "r²SCAN can give a metal moments that are too large, or that the real one lacks, and can choose the wrong order."], "structure": {"cell": {"a": 3.804, "c": 6.445}, "sites": [["Ni", "4d", 0, 0.5, 0.25], ["Fe", "2a", 0, 0, 0], ["Ga", "2b", 0, 0, 0.5]], "relaxed_in": "r²SCAN", "before_relaxation": {"source": "a calculated one from the Alexandria database", "space_group": "I4/mmm", "cell": {"a": 3.658, "c": 7.057}, "sites": [["Ni", "4d", 0, 0.5, 0.25], ["Fe", "2a", 0, 0, 0], ["Ga", "2b", 0, 0, 0.5]]}}, "values": {"formation_energy_eV_per_atom": -0.237, "energy_above_hull_meV_per_atom": 24, "cohesive_energy_eV_per_atom": 4.44, "band_gap_eV": 0.0, "states_at_fermi_level_per_eV_per_atom": 1.09, "unenhanced_sommerfeld_coefficient_mJ_per_K2_per_mol_of_atoms": 2.56, "density_g_per_cm3": 8.65, "volume_Å3_per_atom": 11.66, "magnetic_order": "ferromagnetic", "kind_of_order_is_decided_in_this_method": true, "net_moment_μB_per_formula_unit": 4.17, "dimensions_of_bonding": 3, "is_polar": false, "nearest_neighbours_Å": {"Ni–Fe": 2.49, "Ni–Ga": 2.49}, "neighbours": {"Ni": "4 Fe at 2.49 Å, 4 Ga at 2.49 Å and 4 Ni at 2.69 Å [cuboctahedron]", "Fe": "8 Ni at 2.49 Å and 4 Ga at 2.69 Å [cuboctahedron]", "Ga": "8 Ni at 2.49 Å and 4 Fe at 2.69 Å [cuboctahedron]"}, "shortest_distances_of_other_pairs_Å": {"Fe–Fe": 3.8, "Ga–Ga": 3.8}, "lowest_mixture_of_other_formulas": [{"formula": "Ni13Ga9", "space_group": "C2/m", "share_of_atoms": 0.611, "formation_energy_eV_per_atom": -0.376, "structure_is_from": "the Materials Project"}, {"formula": "FeNi", "space_group": "P4/mmm", "share_of_atoms": 0.246, "formation_energy_eV_per_atom": -0.105, "structure_is_from": "the Materials Project"}, {"formula": "Fe8Ni", "space_group": "I4/mmm", "share_of_atoms": 0.143, "formation_energy_eV_per_atom": -0.044, "structure_is_from": "Alexandria"}], "energy_above_that_mixture_meV_per_atom": 24}, "measured": ["Measured on Ni2FeGa (orthorhombic martensite): saturation moment per atom 0.792 μB (5 K)."], "notes_on_the_results": {"notes": ["The formation energy is relative to ferromagnetic fcc Ni, ferromagnetic bcc Fe and α-Ga.", "Another structure of this formula, one from the Materials Project in space group Fm-3m, lies 4 meV per atom above the crystal, which counts as a tie, and has nearly the same volume.", "The relaxed crystal is itself among the listed phases, one built by analogy with a form of Ni₂MnGa."]}, "run_times": {"relaxation_and_ground_state": ["The learned potential PET-OMat, first guess at the structure, which DFT may not use (4 atoms): 11 s on 4 vCPUs (AMD EPYC).", "r²SCAN single point, 14 runs: from 5 s (4 atoms, 200 k-points, spin-polarised) to 27 s (16 atoms, 256 k-points, spin-polarised, light settings) on 4 vCPUs (AMD EPYC), summing to 2.6 min.", "r²SCAN single point, 6 runs (spin-polarised): from 6 s (8 atoms, 512 k-points, light settings) to 28 s (16 atoms, 486 k-points) on 16 vCPUs, summing to 82 s.", "r²SCAN relaxation, 2 runs (4 atoms, 800 k-points, spin-polarised): 8 s (2 steps) and 13 s (8 steps) on 4 vCPUs (AMD EPYC).", "r²SCAN relaxation, 7 runs (spin-polarised): from 10 s (8 atoms, 392 k-points, 5 steps) to 57 s (16 atoms, 216 k-points, 8 steps) on 16 vCPUs, summing to 3.2 min.", "r²SCAN single point with band energies (4 atoms, 4,500 k-points, bands at 392 k-points, spin-polarised): 14 s on 16 vCPUs (AMD EPYC).", "Together these used 90 vCPU-minutes."]}}